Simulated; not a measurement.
{"formula": "Cs2TlAsBr6", "space_group": "Fm-3m", "property": "band gap", "method": {"name": "HSE06, without phonons or spin–orbit coupling, but for the values that name the coupling", "program": "dft", "known_error": "In our tests on ten halides of Tl or Pb, HSE06 without spin–orbit coupling missed the measured gap by 0.3 eV on average, either way."}, "notes": ["The change that spin–orbit coupling makes to the gap is from HSE06 made self-consistent with it.", "In our tests on five halides of Tl or Pb, HSE06's gap with the coupling was 0.4 to 1.0 eV narrower than the measured one."], "structure": {"cell": {"a": 11.359}, "sites": [["Cs", "8c", 0.25, 0.25, 0.25], ["Tl", "4a", 0, 0, 0], ["As", "4b", 0.5, 0.5, 0.5], ["Br", "24e", 0.2676, 0, 0]], "relaxed_in": "r²SCAN+rVV10", "starting_structure": "a calculated one from the Materials Project"}, "values": {"band_gap_eV": 1.28, "gap_type": "direct", "valence_top_at": "Γ", "conduction_bottom_at": "Γ", "least_direct_gap_eV": 1.28, "band_gap_with_spin_orbit_eV": 0.78, "least_direct_gap_with_spin_orbit_eV": 0.78}, "ground_state": {"method": "r²SCAN+rVV10", "program": "dft", "energy_above_hull_meV_per_atom": 34, "band_gap_eV": 1.02, "band_gap_with_spin_orbit_eV": 0.54, "magnetic_order": "none"}, "run_times": {"this_property": ["HSE06 single point, 2 runs (10 atoms): 4 s (2×2×2 k-mesh) and 19 s (4×4×4 k-mesh) on 16 vCPUs.", "HSE06+SOC single point (10 atoms, 2×2×2 k-mesh): 12 s on 16 vCPUs (AMD EPYC).", "Together these used 9.3 vCPU-minutes."]}}